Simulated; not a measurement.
{"formula": "Zr2Ru5SiB2", "space_group": "P4/mbm", "property": "plasma frequency and Fermi velocity", "method": {"name": "r²SCAN", "program": "The DFT code and BoltzTraP2 26.3.1", "known_error": "In our tests on 28 metals, its plasma frequencies missed the measured ones by 13% in the median and were mostly too high, most of all in the magnets Fe and FeSn, at 1.7 and 2.6 times the measured."}, "notes": ["BoltzTraP2 interpolated the bands from 220 irreducible k-points. The sums over the Fermi surface are at 300 K, without spin–orbit coupling. The plasma frequency is Drude's, unscreened. All electrons are taken to have one mean free path λ, which isn't calculated. Correlations that make electrons heavier are left out."], "structure": {"cell": {"a": 9.274, "c": 3.034}, "sites": [["Zr", "4g", 0.1754, 0.6754, 0], ["Ru", "2c", 0, 0.5, 0.5], ["Ru", "8j", 0.0688, 0.2115, 0.5], ["Si", "2a", 0, 0, 0], ["B", "4g", 0.3759, 0.8759, 0]], "relaxed_in": "r²SCAN", "starting_structure": "a calculated one from the Alexandria database"}, "values": {"plasma_frequency_eV": 3.39, "rms_fermi_velocity_1e5_m_per_s": 4.15, "resistivity_times_mean_free_path_1e-16_ohm_m2": 19.7, "lowest_plasma_frequency_eV": 2.29, "highest_plasma_frequency_eV": 4.9, "resistivity_times_mean_free_path_along_best_axis_1e-16_ohm_m2": 10.7, "resistivity_times_mean_free_path_along_worst_axis_1e-16_ohm_m2": 33.7}, "ground_state": {"method": "r²SCAN", "program": "dft", "energy_above_hull_meV_per_atom": 0, "magnetic_order": "none"}, "notes_on_the_results": {"notes": ["The plasma frequency is 2.29 eV in the ab plane and 4.90 along c, with a root mean square of 3.39. On their own k-mesh, these sums have 0.33 states per eV and atom at the Fermi level.", "The resistivity times λ is 33.7 × 10⁻¹⁶ Ω m² in the ab plane and 10.7 along c, with a harmonic mean of 19.7."]}, "run_times": {"this_property": ["r²SCAN single point with band energies, 5 runs (20 atoms, 162 k-points): from 11 s (bands at 45 k-points) to 45 s (bands at 320 k-points) on 16 vCPUs (AMD EPYC), summing to 2.2 min.", "BoltzTraP2, band interpolation and Boltzmann transport, 3 runs (20 atoms, 10 bands): from 5 s (45 irreducible k-points) to 5 s (220 irreducible k-points) on 4 vCPUs (AMD EPYC), summing to 15 s.", "Together these used 36 vCPU-minutes."]}}